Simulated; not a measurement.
{"formula": "NaNb3O8", "space_group": "Pmmn", "property": "spin–orbit splittings at the band edges", "method": {"name": "r²SCAN with spin–orbit coupling", "program": "dft", "known_error": "In our tests on 11 semiconductors with no atom heavier than tellurium, r²SCAN's split-off energies were typically 5% under the measured ones (in Carrier and Wei, arXiv:cond-mat/0403409), while its gaps are usually too narrow, and its spin splittings have had only one test against measurement (Sakano et al., arXiv:1205.3005)."}, "notes": ["The bands, and so the gap, were made self-consistent with spin–orbit coupling, with no atom moved.", "The crystal has an inversion, which with time reversal keeps every level twofold, so no band's spins are split.", "Coordinates of k are in the reciprocal axes of the conventional cell.", "The remaining notes are on the crystal's structure and ground state.", "A real form can lie above another if it is made at high pressure or temperature. DFT can also misrank two forms, as r²SCAN puts rutile above anatase, and hcp Co above bcc.", "In a wide-gap oxide of Ti, V, Nb, Ta, Mo or W, the gap in r²SCAN is typically 0 to 15% below the measured edge of absorption, by our tests."], "values": {"r²SCAN_gap_without_the_coupling_eV": 3.13, "r²SCAN_gap_with_the_coupling_eV": 3.13, "valence_top_at": "zone-boundary point k = (0.5, 0.5, 0.5)", "conduction_bottom_at": "zone-boundary point k = (0, 0, 0.5)", "valence_spin_splitting_meV": 0, "valence_spin_splitting_coefficient_α_eV_Å": 0, "conduction_spin_splitting_meV": 0, "conduction_spin_splitting_coefficient_α_eV_Å": 0}, "structure": {"origin_choice": 2, "cell": {"a": 3.78, "b": 8.802, "c": 10.251}, "sites": [["Na", "2a", 0.25, 0.25, 0.0693], ["Nb", "2b", 0.25, 0.75, 0.4813], ["Nb", "4e", 0.25, 0.0564, 0.7501], ["O", "2a", 0.25, 0.25, 0.577], ["O", "2a", 0.25, 0.25, 0.8441], ["O", "4e", 0.25, 0.578, 0.8758], ["O", "4e", 0.25, 0.5895, 0.3038], ["O", "4e", 0.25, 0.5924, 0.5943]], "relaxed_in": "r²SCAN", "starting_structure": "a calculated one from the Materials Project"}, "ground_state": {"method": "r²SCAN", "program": "dft", "energy_above_hull_meV_per_atom": 23, "magnetic_order": "none"}, "notes_on_the_results": {"notes": ["Without the coupling, neither edge is a threefold level that lies clear of the other bands, so no split-off energy is given.", "The remaining notes are on the crystal's structure and ground state.", "The crystal lies 23 meV per atom above another structure of this formula, one built by analogy with a form of LiNb₃O₈, in space group P2_1/c."]}, "run_times": {"this_property": ["r²SCAN+SOC single point with band energies (24 atoms, 36 k-points, with a search for the band edges over many further k-points): 21 s on 16 vCPUs (AMD EPYC)."]}}